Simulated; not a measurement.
{"formula": "BaTeO3", "space_group": "P2_1/m", "property": "point defect", "of": {"defect": "interstitial O"}, "method": {"name": "HSE06 supercell at one k-point, with the atoms held where r²SCAN left them after a search in PBEsol, and corrected for its size", "program": "VASP 6.6.1, with our DFT code for the band gap and the permittivities, and pydefect 0.10.1 for the correction", "known_error": "This sort of defect wasn't checked systematically, but donors' levels deeper than 0.1 eV were 0.3 eV from measured ones on average, and anion vacancies' 0.5 eV; it binds localised holes less deeply than our study in r²SCAN, by up to 2 eV in the widest gaps."}, "notes": ["Charges from +2 to −2 were calculated, in a supercell of 60 atoms whose images lie 11.2 Å apart. There, at one mean-value k-point, away from Γ, VASP relaxed 17 defect structures with PBEsol, and then, with r²SCAN, the best at each charge that the defect held. A relaxation stops, often at its first step in the second functional, once it is predicted to gain under 4 meV more in the first or 8 meV in the second, and that gain is counted. One that runs out of steps may have up to 50 meV left. The size correction (after Kumagai and Oba) uses a static permittivity of 8.9 to 19.6 by axis.", "VASP then ran HSE06 on six of the defect's structures and on the perfect cell, with the atoms held. Those are the states that were stable in r²SCAN or might become so, and the hybrid hasn't tested any other charge. The valence-band top is the perfect cell's highest level, moved by r²SCAN's step from its k-point to the true top, and the gap of 3.9 eV is HSE06's by our DFT code. These values leave out spin–orbit coupling, which hardly changes the ground state's gap.", "Each charge's spin was chosen in PBEsol, at a k-point that splits degenerate levels, so a higher one may be the true one. Only its likeliest places were calculated, so a lower one may have been missed. Only the nearest neighbours are listed, so longer bonds may be left out.", "The remaining notes are on the crystal's structure and ground state.", "The gap in r²SCAN is typically 20 to 30% too narrow, by our tests."], "caution": "Some of these results are doubtful; see the notes after them.", "structure": {"cell": {"a": 4.638, "b": 5.937, "c": 7.102, "beta": 106.33}, "sites": [["Ba", "2e", 0.1608, 0.25, 0.3107], ["Te", "2e", 0.4292, 0.25, 0.8505], ["O", "2e", 0.8453, 0.25, 0.8872], ["O", "4f", 0.3223, 0.0123, 0.672]], "relaxed_in": "r²SCAN", "starting_structure": "a measured one from the Crystallography Open Database"}, "values": {"host_band_gap_eV": 3.9, "stable_charges": null, "transition_levels": [{"charges": "+2/+1", "above_valence_band_eV": null, "below_conduction_band_eV": null}, {"charges": "+1/0", "above_valence_band_eV": 1.04, "below_conduction_band_eV": 2.86}, {"charges": "0/-1", "above_valence_band_eV": 1.72, "below_conduction_band_eV": 2.17}, {"charges": "-1/-2", "above_valence_band_eV": 2.34, "below_conduction_band_eV": 1.56}]}, "ground_state": {"method": "r²SCAN", "program": "our DFT code", "energy_above_hull_meV_per_atom": 0, "magnetic_order": "none"}, "repeats": [{"of": "the study of a defect in HSE06", "report": ["Where the record gives no value, any figure that this repeat has for it isn't a value either.", "Our DFT code repeated one HSE06 run for each charge that counts, on the structure that was picked from VASP's runs, with its own PAW files. Counting from the valence-band top, it has (+2/+1) at 1.02 eV (0.99 eV); (+1/0) at 1.06 eV (1.04 eV); (0/−1) at 1.74 eV (1.72 eV); (−1/−2) at 2.32 eV (2.34 eV). VASP's values are in brackets. The gap, the step from the supercell's k-point to the true valence-band top and the permittivity weren't repeated. Our DFT code's orbitals weren't examined, so VASP's runs decide which states count.", "The repeat doesn't remove any doubt that the notes give."], "run_times": {"this_calculation": ["Our DFT code, HSE06 single point, 6 runs (1 k-point): from 45 s (61 atoms, charged cell) to 2.7 min (61 atoms, spin-polarised, charged cell) on 16 vCPUs, summing to 9.7 min.", "pydefect, finite-size charge corrections, 4 runs: 2 to 3 s each on 4 vCPUs (AMD EPYC), summing to 10 s.", "Our DFT code, r²SCAN single point with band energies (10 atoms, 108 k-points, bands at 26 k-points): 16 s on 4 vCPUs (AMD EPYC).", "Together these used 2.6 vCPU-hours."]}}], "notes_on_the_results": {"notes": ["The study in r²SCAN has these doubts. At a charge of +2, but for the move of the valence-band top to HSE06's, holes are bound hardly more deeply than in the perfect crystal, if at all, and may lie on the host. So that charge isn't counted. By this method a hole also traps itself in the perfect crystal, by 0.49 eV, so no more than the rest of its depth binds it to the defect. Whether a charge more positive than 0 is stable isn't known, since that turns on an energy that this method can't give. The hybrid ran only on its structures, so a level beside a charge of +2 isn't settled here either.", "As the Fermi level rises through the gap, the defect's charge seems to go from +2 to +1, then 0, then −1, then −2. (+2/+1) isn't settled, and came out 0.99 eV above the valence-band top and 2.90 eV below the conduction-band bottom. (+1/0) lies 1.04 eV above the valence-band top and 2.86 eV below the conduction-band bottom. (0/−1) lies 1.72 eV above the valence-band top and 2.17 eV below the conduction-band bottom. (−1/−2) lies 2.34 eV above the valence-band top and 1.56 eV below the conduction-band bottom.", "Counting from the valence-band top, the study from r²SCAN's energies, in the same gap, has (+2/0) at 0.93 eV; (0/−1) unsettled at 1.35 eV; (−1/−2) at 2.50 eV. That study's energy at a charge of −1 isn't plain r²SCAN's, whose self-interaction tends to spread a carrier. The trapped hole's energy is taken from its orbital, as calculated in the same structure without that carrier. Not all of that study's levels are settled.", "At a charge of −2, it has 2 Te at 2.07 Å and 2 Ba at 2.86 Å. At a charge of −1, with one unpaired electron and 77% of the atoms' spin on two O and one Te, it has 2 Te at 1.92 to 2.16 Å. At a charge of 0, it has 1 O at 1.52 Å. At a charge of +1, with one unpaired electron and 95% of the atoms' spin on two O, it has 1 O at 1.34 Å. At a charge of +2, it has 1 O at 1.50 Å, and one O atom has moved 2.0 Å towards it.", "At a charge of +2, HSE06 leaves a force of 1.2 eV/Å, net of any in the perfect cell, on an atom, so that state might gain up to some tenths of an eV by relaxing. With self-interaction taken out, the study in r²SCAN traps a hole 2.50 eV from the valence-band top, at a charge of −1. Methods can differ by half an eV or more on such a carrier, even on one structure.", "HSE06 often makes so wide a gap too narrow, by a few tenths of an eV or, in the widest, by over 2 eV, so levels may lie further from one edge or both than is given, and one just inside the true gap may be missed."]}, "run_times": {"this_property": ["Our DFT code, r²SCAN single point (10 atoms, 48 k-points): 10 s on 4 vCPUs (Intel Xeon 6975P-C).", "Our DFT code, HSE06 single point with band energies (10 atoms, 36 k-points, bands at 4 k-points): 57 s on 16 vCPUs (AMD EPYC).", "Our DFT code, r²SCAN single point with band energies (10 atoms, 108 k-points, bands at 4 k-points): 12 s on 4 vCPUs (AMD EPYC).", "Our DFT code, r²SCAN DFPT Γ-point phonons, permittivity and Born charges with their ground state (10 atoms, 48 k-points, further k-points of its own for the field's response): 4.5 min on 4 vCPUs (AMD EPYC 7R43).", "Our DFT code, r²SCAN DFPT Γ-point phonons with their ground state (10 atoms, 200 k-points): 18 s on 16 vCPUs (AMD EPYC 9R45).", "pydefect, finite-size charge corrections, 26 runs: 2 to 5 s each on 4 vCPUs, summing to 74 s.", "Its runs, timed or not, include those on the perfect crystal, and the semilocal search for the defect's structures."]}}